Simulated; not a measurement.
{"formula": "Ca5Sn2Bi", "space_group": "I4/mcm", "property": "electric field gradients and quadrupole couplings", "method": {"name": "r²SCAN", "program": "dft", "known_error": "In our tests on 74 crystals, none a known magnet or with a U, 83 quadrupole couplings lay typically 10% from the measured ones, but small ones can be far off, and in four salts with nearly degenerate d orbitals Fe's Mössbauer splittings were mostly 1.6 to 3 times too large."}, "notes": ["The gradients are for atoms at rest. Vzz is the tensor's principal value of largest size. A coupling is the size of eQVzz/h, for the isotope's tabulated quadrupole moment Q (Stone, IAEA, INDC(NDS)-0833, 2021, and for Bi arXiv:2503.19488). A site's number counts its element's sites in the structure's order. The gradients are calculated with harder PAW data than usual, which can change the gradients at elements other than Bi by about a tenth.", "Spin–orbit coupling is left out, which can move the gradients at and beside Sn and Bi. In our tests it moved some heavy elements' by next to nothing, and Bi's in Bi₂Se₃ by over half.", "The gradients are those of the magnetic state, whose order, uneven filling of the orbitals or slight distortion can give a site a gradient or an asymmetry that the structure's symmetry forbids. Where it makes a site's atoms differ, the largest is given. An NQR line leaves out the hyperfine field of that order, which would split it.", "The remaining notes are on the crystal's structure and ground state.", "Without spin–orbit coupling, the gap in r²SCAN of a compound of Pb, Bi or Po can be far wider than the real one, as it is in PbTe and Bi₂Te₃.", "r²SCAN can choose the wrong magnetic order, or give one to a crystal that really has none."], "caution": "The crystal's structure or ground state is in some doubt; see the notes after the results.", "structure": {"cell": {"a": 8.178, "c": 15.223}, "sites": [["Ca", "4c", 0, 0, 0], ["Ca", "16l", 0.1671, 0.6671, 0.1439], ["Sn", "8h", 0.3727, 0.8727, 0], ["Bi", "4a", 0, 0, 0.25]], "relaxed_in": "r²SCAN", "starting_structure": "a calculated one from the Alexandria database"}, "values": {"sites": {"Ca1": {"Vzz_1e21_V_per_m2": 4.7, "asymmetry": 0.0, "isotope": "43Ca", "quadrupole_coupling_size_MHz": 4.64, "highest_NQR_line_MHz": 0.994}, "Ca2": {"Vzz_1e21_V_per_m2": 0.36, "asymmetry": 0.42, "isotope": "43Ca", "quadrupole_coupling_size_MHz": 0.354, "highest_NQR_line_MHz": 0.074}, "Sn": {"Vzz_1e21_V_per_m2": 23.1, "asymmetry": 0.22}, "Bi": {"Vzz_1e21_V_per_m2": 0.107, "asymmetry": 0.64, "Vzz_axis": "along c (towards a neighbouring Ca)", "isotope": "209Bi", "quadrupole_coupling_size_MHz": 1.09, "highest_NQR_line_MHz": 0.176}}}, "ground_state": {"method": "r²SCAN", "program": "dft", "energy_above_hull_meV_per_atom": 0, "magnetic_order": "antiferromagnetic"}, "notes_on_the_results": {"notes": ["By Löwdin's projections, Bi's p orbital along the axis of Vzz holds 1.40 electrons, and the two across it 1.41 each on average. These counts move charge from anions to cations, so they compare only between sites with like neighbours, and to about 0.03 electron. In our tests an imbalance of under 0.2 electron followed the gradient poorly.", "The remaining notes are on the crystal's structure and ground state.", "Each spin is spread over several atoms or lies between them. The spin density's absolute value adds up to 0.86 μB per formula unit, and the moments within atomic spheres, without their signs, to 0.18. The state that counts as parallel spins has a net moment of 0.95 μB per formula unit.", "The ground state's band edges weren't searched for again with spin–orbit coupling, so its gap with that may be too wide."]}, "run_times": {"this_property": ["r²SCAN single point with electric field gradients (32 atoms, 108 k-points, spin-polarised, 800 eV cutoff): 14 min on 16 vCPUs (Intel Xeon).", "r²SCAN single point (32 atoms, 108 k-points, spin-polarised): 4.0 min on 16 vCPUs (Intel Xeon).", "Together these used 4.7 vCPU-hours."]}}